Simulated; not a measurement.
{"formula": "TiCoSb", "space_group": "F-43m", "property": "sound speeds, the Debye temperature, and rough estimates of the thermal conductivity", "method": {"name": "Christoffel's equation for sound, starting from the crystal as relaxed in PBE+U (U = 3.32 eV on Co)", "program": "dft", "run_in": "PBE+U", "by_quantity": ["Debye temperature, longitudinal speed of sound, transverse speed of sound: PBE+U, from the elastic constants"], "in_general": "The elastic constants, from strained cells in the ground state's own method, give the speeds and the Debye temperature. Cahill's model gives the conductivity of a glass, and Slack's formula a rough one for the crystal, with no scattering calculated and the anharmonicity guessed from Poisson's ratio. In our test on 51 measured crystals, with r²SCAN's elastic constants, Slack's was typically off by a factor of 2.6, either way. The ground state's own program gives the stresses. Our own scripts fit the elastic constants to them, and apply the published formulas."}, "structure": {"cell": {"a": 5.883}, "sites": [["Ti", "4a", 0, 0, 0], ["Co", "4c", 0.25, 0.25, 0.25], ["Sb", "4b", 0.5, 0.5, 0.5]], "relaxed_in": "PBE+U (U = 3.32 eV on Co)", "starting_structure": "a calculated one from the Materials Project"}, "values": {"longitudinal_sound_speed_of_a_polycrystal_in_km/s": 5.74, "shear_sound_speed_of_a_polycrystal_in_km/s": 3.21, "Debye_mean_of_the_sound_speeds_in_km/s": 3.57, "highest_sound_speed_in_any_direction_in_km/s": 5.91, "lowest_sound_speed_in_any_direction_in_km/s": 3.07, "acoustic_impedance_of_a_polycrystal_in_MRayl": 42.8, "Debye_temperature_from_the_elastic_constants_in_K": 413, "least_lattice_thermal_conductivity_at_300_K_by_Cahill's_model_in_W/(m_K)": 0.91, "lattice_thermal_conductivity_at_300_K_by_Slack's_formula_in_W/(m_K)": 26.8}, "notes_on_the_results": {"notes": ["Sound, from the elastic constants by the DFT code's PBE+U: in a polycrystal 5.74 km/s lengthwise and 3.21 in shear, from a bulk modulus of 143 GPa, a shear modulus of 76.7 GPa and a density of 7.46 g/cm³. Its acoustic impedance is 42.8 MRayl.", "The three waves' speeds in km/s are 5.91, 3.07 and 3.07 along a. Over all directions they range from 3.07 to 5.91.", "Debye temperature: 413 K, from a mean speed of 3.57 km/s, which is over the single crystal's directions and weights the slowest waves most.", "Cahill's model gives 0.91 W/(m K) at 300 K for the conductivity that its lattice would have as a glass, which is roughly the least that it could have.", "Slack's formula gives 27 W/(m K) at 300 K, for 3 atoms in the primitive cell and a Grüneisen parameter of 1.61, which is only guessed from Poisson's ratio, 0.27. No scattering of phonons was calculated."]}, "run_times": {"this_calculation": ["PBE+U relaxation in a fixed cell for the elastic constants, 2 runs (3 atoms, 1,024 k-points, 3 steps): 12 s each on 4 vCPUs (AMD EPYC)."]}}